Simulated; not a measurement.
{"formula": "TiPt", "space_group": "Pmma", "property": "relaxed structure and ground state", "method": {"name": "PBEsol", "program": "dft", "in_general": "The crystal is relaxed with density functional theory in a plane-wave PAW code, using PBEsol, a GGA functional, with spin. DFT starts from a learned potential's guess (PET-MAD or PET-OMat) where that lies near the starting structure, and from the starting structure too where the guess goes far. A few collinear magnetic orders are tried wherever a moment survives, and the relaxation keeps the starting symmetry unless such an order lowers it. All this is at 0 K, for perfectly ordered crystals, without zero-point energy, spin–orbit coupling, a Hubbard U or long-range dispersion forces."}, "values": {"volume_Å3_per_atom": 15.11, "density_g_per_cm3": 13.35, "formation_energy_eV_per_atom": -0.944, "band_gap_eV": 0.0, "magnetic_order": "none"}, "structure": {"cell": {"a": 4.574, "b": 2.74, "c": 4.824}, "sites": [["Ti", "2e", 0.25, 0, 0.1961], ["Pt", "2f", 0.25, 0.5, 0.6869]], "relaxed_in": "PBEsol", "starting_structure": "a calculated one from the Materials Project", "before_relaxation": {"space_group": "Pmma", "cell": {"a": 4.6, "b": 2.768, "c": 4.85}, "sites": [["Ti", "2e", 0.25, 0, 0.1988], ["Pt", "2f", 0.25, 0.5, 0.6878]]}}, "notes_on_the_results": {"notes": ["Relaxed TiPt: space group Pmma, 4 atoms in the primitive cell, 15.11 Å³ per atom, 13.35 g/cm³", "Neighbours: Ti has 8 Pt (4 at 2.72, 2 at 2.74 and 2 at 2.81 Å) and 4 Ti (2 at 2.74 and 2 at 2.97 Å) [anticuboctahedron]. Pt has 8 Ti (4 at 2.72, 2 at 2.74 and 2 at 2.81 Å) and 4 Pt (2 at 2.74 and 2 at 2.91 Å) [anticuboctahedron].", "Formation energy: −0.944 eV per atom, from ω-Ti (space group P6/mmm; PBEsol puts this form 14 meV per atom lower than hcp Ti) and fcc Pt (space group Fm-3m).", "Magnetism: no moments. No lower state came from starting with parallel or opposed spins.", "Band gap (PBEsol): none, so it is a metal. The density of states at the Fermi level, averaged over about 0.1 eV, is 0.96 per eV per atom."]}, "run_times": {"this_calculation": ["PBEsol single point, 17 runs: from 3 s (4 atoms, 144 k-points, spin-polarised) to 17 s (8 atoms, 256 k-points, spin-polarised, light settings) on 4 vCPUs, summing to 2.0 min.", "PBEsol relaxation (4 atoms, 600 k-points, 6 steps): 6 s on 4 vCPUs (AMD EPYC).", "PBEsol relaxation (4 atoms, 3,400 k-points, 5 steps): 13 s on 16 vCPUs (AMD EPYC).", "PBEsol single point with band energies (4 atoms, 672 k-points, bands at 568 k-points): 11 s on 4 vCPUs (AMD EPYC).", "Together these used 13 vCPU-minutes."]}}